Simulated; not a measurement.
{"formula": "Tl2AcNp3O12", "space_group": "C2/m", "property": "altermagnetism and spin splitting", "method": {"name": "r²SCAN+U (U = 1 eV on Np)", "program": "dft", "known_error": "Its classing of a given order agreed with a second analysis for all 137 antiferromagnets in our tests, and r²SCAN overstated the largest splitting by 40% in the one metal that we set against photoemission (Yang et al., arXiv:2405.12575)."}, "notes": ["These values belong to the calculated collinear order, which may well not be the real one, and another order would have others.", "The remaining notes are on the crystal's structure and ground state.", "The moments on neptunium are the spins alone, without the orbital moment, which opposes the spin and is usually as large or larger. The real moments on neptunium, and their order, may be quite different, or they may vanish.", "With spin–orbit coupling a gap in r²SCAN+U is usually too narrow, so it needn't be nearer the real one than the gap without.", "r²SCAN+U can choose the wrong magnetic order, or give one to a crystal that really has none.", "With a U, an order of the f orbitals can distort a crystal far more than it really does."], "values": {"is_altermagnet": true, "largest_spin_moment_within_a_sphere_μB": 0.91, "wave_type": "d", "mean_splitting_in_the_top_1_eV_of_filled_states_eV": 0.029, "mean_splitting_in_the_bottom_1_eV_of_empty_states_eV": 0.023, "largest_splitting_in_those_filled_states_eV": 0.159, "is_clearly_below_other_sorts_of_order": false, "best_other_order_less_best_altermagnet_meV_per_magnetic_atom": 0.0}, "structure": {"cell": {"a": 11.881, "b": 8.145, "c": 7.225, "beta": 115.99}, "sites": [["Tl", "4i", 0.3938, 0, 0.6293], ["Ac", "2a", 0, 0, 0], ["Np", "2c", 0, 0, 0.5], ["Np", "4e", 0.25, 0.25, 0], ["O", "4i", 0.1385, 0, 0.4452], ["O", "4i", 0.2503, 0, 0.0935], ["O", "8j", 0.0733, 0.1714, 0.7404], ["O", "8j", 0.1473, 0.2866, 0.131]], "relaxed_in": "r²SCAN+U (U = 1 eV on Np)", "starting_structure": "a calculated one from the Alexandria database"}, "ground_state": {"method": "r²SCAN+U", "program": "dft", "energy_above_hull_meV_per_atom": 52, "magnetic_order": "antiferromagnetic"}, "notes_on_the_results": {"notes": ["In the calculated order, spins are opposed in all of the Np2–Np2 pairs at 4.07 Å. An element's sites are numbered as they come in the structure. The real crystal's pattern can be another.", "It is an altermagnet, of d-wave type. No translation or inversion takes one spin's atoms to the other's, but a twofold rotation does. So the two spins' bands are split, with a sign that changes across two surfaces through Γ. Of the orders that were searched, the best that isn't an altermagnet lies within 0.5 meV per magnetic atom of it, which is too close to rank. That compares the best order of each sort on the structure and k-points of the search's rougher runs, and so leaves out what each gains by relaxing. An order that alternates from cell to cell is no altermagnet. For each of the 5 distinct ways to double the cell, the one that is most like this order was also run, with no atom moved from this order's own relaxed structure. The lowest of those, which alternates across the (2 0 −1) planes, lies within 0.5 meV per magnetic atom of it, which is too close to rank. The energy that is given for the best other order counts the lowest of the doubled cells too.", "The splittings leave out spin–orbit coupling, and are between each band and the same band of the other spin at its k-point. A mean splitting is over a mesh of 251 k-points that is skewed to keep off the planes where symmetry allows no splitting. The largest splitting found in the top 1 eV of the filled states is 0.16 eV, between −0.39 and −0.23 eV from the valence top, at the zone-boundary point k = (0.5, 0.5, 0). Bands are paired in order of energy, which understates a splitting where they cross. Here k is in the reciprocal axes of the conventional cell.", "Its class and wave type belong to the distorted crystal, and can be others in space group R-3m, with which the relaxation began.", "The remaining notes are on the crystal's structure and ground state.", "The crystal's relaxation began in space group R-3m with 18 atoms in the primitive cell, and didn't keep that symmetry."]}, "run_times": {"this_property": ["r²SCAN+U single point with band energies (18 atoms, 5×5×5 k-mesh, bands at 125 k-points, spin-polarised): 2.6 min on 16 vCPUs (Intel Xeon).", "r²SCAN+U single point, 6 runs (spin-polarised): from 58 s (18 atoms, 4×4×4 k-mesh) to 3.6 min (36 atoms, 32 k-points) on 16 vCPUs (Intel Xeon), summing to 11 min.", "Together these used 3.7 vCPU-hours."]}}